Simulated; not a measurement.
{"material": "amorphous SiO₂/largely crystalline HfO₂ with an oxide layer of 50% Ba and 50% Dy", "family": "dipole layers between amorphous silica and largely crystalline hafnia", "design": {"dopant": "Dy", "codopant": "Ba", "share": 50}, "added_cations_1e14_per_cm2": {"Ba": 3.63, "Dy": 3.63}, "method": "Learned potentials made this structure. NEP89 quenched the two films, and PET-MAD relaxed them, and then, with every mass set to 25 u, melted the middle of the stack at 5000 K, held it at 3200 K for 4.5 ps, cooled it to 1400 K in 9 ps and then to 100 K, and relaxed it. r²SCAN in our DFT code at 500 eV (PAW, Γ point, dipole correction) then relaxed it for up to 12 steps, towards 0.12 eV/Å. Atoms tagged 0 stayed where the potentials put them, and those tagged 2 moved as one body. The undoped stacks' and crystalline oxides' values were calculated beforehand in our DFT code, with the same PAW files. A threshold shift is the vacuum step of a blank, which is the same stack with a layer of HfO₂, less this stack's. The learned potential is poor for open 4f shells, so it melted Y in place of Dy, and only the DFT relaxation tells the two apart. There Dy is trivalent, with its 4f electrons held in the core, so their levels are left out of the gap.", "check_against_measurements": "This method missed its check: for six elements, differences between mean shifts were 0.32 V off, where 0.25 was allowed and predicting no change gives 0.44. That supports a large change's direction, and not its size. The other quantities are unchecked. No measured shift was compared for Ba. Measured with Dy alone, in other stacks: about −0.25 V from a 1 nm cap, of which an unknown share reached the interface (Van Elshocht et al., Journal of Vacuum Science and Technology B 27, 209, 2009).", "limits": "There is no silicon channel, gate metal or fixed charge, and the layer was put at the interface by hand. The potentials have no explicit long-range electrostatics. PET-MAD's energies favour large dipoles more than r²SCAN's do, so it probably exaggerates differences between layers. The slab's free faces can set its gap. The melt's height is fixed by an assumed volume for each oxide, which the added thickness mostly repeats.", "note": "This is one small glass. Its step scatters from glass to glass by 0.6 to 1.2 V, depending on the layer, so only the mean of many is a prediction. A state's shares are as our DFT code divides it among the atoms, and another division would give other shares.", "caution": "Some of these results are doubtful; see the notes after them.", "zero_of_the_shifts": "The blank only adds HfO₂ to HfO₂, which should shift nothing, yet its vacuum step lies 0.26 ± 0.05 V from that of the stack with no layer, for an unknown cause. So the zero of these shifts is unsure by about that much, and those from the blank were mostly more negative than the measured ones.", "threshold_shift_of_all_cells_V": {"mean": -0.98, "standard_error": 0.08, "cells": 128, "mean_from_the_stack_with_no_layer": -0.715}, "r2SCAN": {"vacuum_step_hafnia_less_silica_eV": -0.911, "slab_gap_eV": 3.965, "highest_filled_state_shares": {"Si": 0.0, "O": 0.95, "Hf": 0.05, "Ba": 0.0, "Dy": 0.0}, "lowest_empty_state_shares": {"Si": 0.01, "O": 0.55, "Hf": 0.13, "Ba": 0.27, "Dy": 0.04}, "threshold_shift_V": -0.051, "largest_force_left_eV_per_angstrom": 0.064, "dopants": {"Ba": {"effective_coordination_number": 5.25, "oxygen_bond_angstrom": 2.707, "share_of_its_oxygens_on_Si": 0.5, "share_of_its_oxygens_on_Hf": 0.55}, "Dy": {"effective_coordination_number": 5.46, "oxygen_bond_angstrom": 2.244, "share_of_its_oxygens_on_Si": 0.42, "share_of_its_oxygens_on_Hf": 0.58}}, "Si_O_Si_bridges": 43, "oxygens_on_one_Si": 10, "O_O_bonds": 0}, "structure_from_the_learned_potentials": {"cell_angstrom": [10.5, 10.5, 29.0], "elements": "Si O Si O O Si Si O Si O O O O Si O Si O O O O Si O Si O O Si Si Si O O O O Si O O Si O O O Si O O O Si O Si O O O O O O O Si Si O O O O O O O Si Si Si O Si O O Si O O Hf Hf Hf Hf Hf O O O Hf Hf O Hf Hf O O O O O O Hf O O O O O O Hf Hf O Hf O O O O O O Hf O O O Hf O Hf O Hf Hf O O O O O Hf O Hf O O O O O Hf Hf O Hf Hf O O O O O O O O O O Ba Ba Ba Dy O O O Ba O Dy O Dy O O Dy O", "tags": "111100101001000000000101111000010101001010100010101100110001111111110011222122222111221121121212111112121112121222121121221212121221122121112122111111111111111111", "positions_angstrom": [[6.967, 4.754, 8.85], [3.619, 3.72, 11.194], [0.428, 1.736, 11.042], [9.895, 0.83, 11.962], [0.617, 8.298, 5.517], [5.634, 7.336, 8.198], [4.181, 4.952, 10.289], [6.863, 6.361, 8.648], [0.671, 7.608, 10.786], [8.092, 10.269, 7.594], [0.619, 5.64, 5.653], [4.676, 7.942, 9.373], [3.835, 1.949, 5.027], [0.667, 4.243, 6.483], [4.625, 6.351, 7.372], [8.202, 0.136, 5.999], [4.425, 3.103, 7.269], [7.179, 9.641, 5.187], [0.771, 4.534, 8.082], [8.822, 2.155, 8.228], [4.677, 1.736, 8.107], [5.476, 4.369, 9.447], [8.435, 2.931, 6.861], [2.679, 9.716, 9.546], [8.404, 4.684, 12.619], [2.284, 8.97, 15.146], [3.498, 2.104, 11.094], [1.352, 7.004, 6.113], [7.817, 1.752, 5.876], [5.42, 7.312, 5.026], [9.778, 3.491, 6.161], [0.24, 8.905, 9.96], [3.579, 0.453, 5.67], [4.676, 5.95, 11.451], [2.006, 3.444, 6.051], [3.571, 8.612, 10.36], [9.753, 10.49, 5.519], [1.272, 7.04, 7.747], [2.326, 7.669, 11.04], [5.799, 8.831, 5.592], [4.525, 1.544, 12.204], [2.869, 7.014, 5.565], [1.965, 1.764, 11.573], [7.788, 0.97, 8.642], [6.238, 1.427, 8.431], [0.658, 9.84, 6.015], [8.081, 4.398, 9.956], [2.009, 0.063, 5.46], [0.471, 6.2, 10.042], [0.725, 9.852, 7.624], [8.025, 0.37, 10.114], [7.417, 10.499, 12.728], [3.978, 0.544, 7.248], [3.627, 3.347, 5.873], [0.34, 7.287, 13.566], [0.61, 0.991, 9.604], [5.976, 8.555, 7.185], [4.214, 4.76, 5.274], [7.401, 4.099, 7.384], [2.19, 7.774, 16.268], [10.25, 7.591, 12.1], [3.889, 1.756, 9.548], [8.703, 3.785, 11.351], [1.438, 5.791, 8.818], [8.256, 0.827, 11.662], [4.348, 8.955, 11.716], [1.106, 10.017, 9.163], [10.222, 3.206, 11.0], [4.566, 9.791, 5.109], [4.319, 6.324, 5.769], [7.792, 2.406, 11.661], [2.942, 5.451, 9.337], [6.86, 4.466, 22.442], [9.447, 2.713, 23.541], [4.197, 9.716, 23.534], [2.566, 4.587, 18.648], [9.449, 9.713, 23.538], [8.3, 0.967, 23.966], [5.451, 6.214, 21.958], [2.729, 6.215, 22.153], [1.613, 4.466, 22.445], [2.53, 8.0, 18.413], [6.661, 4.676, 16.09], [0.024, 2.693, 19.768], [9.446, 6.212, 23.54], [5.491, 4.469, 23.917], [9.108, 9.85, 18.266], [4.022, 7.99, 19.98], [0.24, 7.968, 23.907], [3.715, 8.834, 14.374], [6.436, 2.491, 18.323], [1.613, 7.967, 22.437], [6.534, 9.78, 18.318], [8.299, 4.466, 23.969], [1.371, 7.952, 20.266], [0.24, 4.462, 23.915], [1.374, 4.503, 20.367], [4.118, 4.32, 19.845], [7.925, 8.018, 18.558], [4.834, 5.471, 16.303], [3.454, 4.018, 16.886], [6.862, 7.961, 22.439], [1.337, 9.599, 18.259], [2.726, 2.718, 22.157], [6.578, 4.512, 20.254], [4.119, 5.334, 14.477], [9.394, 4.504, 19.819], [0.202, 2.708, 21.959], [5.294, 2.638, 19.926], [7.981, 6.212, 22.147], [1.852, 10.441, 15.588], [5.447, 2.724, 21.958], [6.863, 0.966, 22.439], [2.726, 9.717, 22.146], [0.114, 9.806, 19.818], [5.489, 0.968, 23.906], [7.912, 0.974, 18.791], [5.669, 9.066, 16.452], [8.3, 7.959, 23.966], [9.363, 7.902, 19.933], [7.976, 2.718, 22.152], [3.05, 7.97, 23.964], [4.158, 0.999, 19.647], [4.197, 2.718, 23.543], [8.933, 6.325, 17.68], [1.611, 0.966, 22.439], [6.442, 6.44, 18.204], [3.05, 0.964, 23.965], [1.295, 6.18, 18.303], [0.199, 9.717, 21.953], [5.491, 7.966, 23.91], [5.109, 9.72, 19.809], [5.239, 6.276, 19.806], [3.049, 4.469, 23.974], [4.198, 6.217, 23.543], [10.466, 6.196, 19.867], [5.449, 9.712, 21.951], [4.112, 9.272, 17.778], [6.604, 0.918, 20.377], [6.604, 7.972, 20.253], [0.206, 6.211, 21.96], [9.08, 2.481, 18.122], [0.24, 0.961, 23.913], [7.973, 9.713, 22.157], [5.706, 0.079, 15.306], [5.662, 7.246, 15.559], [2.915, 1.223, 17.363], [5.918, 3.877, 13.069], [1.108, 5.184, 15.773], [3.581, 6.937, 13.054], [7.711, 8.524, 16.47], [1.048, 8.685, 14.044], [9.296, 1.002, 20.202], [9.759, 10.027, 15.638], [3.879, 6.26, 18.098], [7.852, 6.531, 15.695], [9.732, 6.92, 14.668], [7.757, 4.366, 18.335], [1.532, 6.203, 13.502], [1.274, 1.005, 20.279], [5.265, 10.288, 13.18], [1.28, 3.086, 18.201]]}, "structure_after_r2SCAN": {"cell_angstrom": [10.5, 10.5, 29.0], "elements": "Si O Si O O Si Si O Si O O O O Si O Si O O O O Si O Si O O Si Si Si O O O O Si O O Si O O O Si O O O Si O Si O O O O O O O Si Si O O O O O O O Si Si Si O Si O O Si O O Hf Hf Hf Hf Hf O O O Hf Hf O Hf Hf O O O O O O Hf O O O O O O Hf Hf O Hf O O O O O O Hf O O O Hf O Hf O Hf Hf O O O O O Hf O Hf O O O O O Hf Hf O Hf Hf O O O O O O O O O O Ba Ba Ba Dy O O O Ba O Dy O Dy O O Dy O", "tags": "111100101001000000000101111000010101001010100010101100110001111111110011222122222111221121121212111112121112121222121121221212121221122121112122111111111111111111", "positions_angstrom": [[6.973, 4.757, 8.838], [3.559, 3.812, 11.155], [0.509, 1.768, 11.009], [9.976, 0.885, 11.951], [0.617, 8.298, 5.517], [5.634, 7.336, 8.198], [4.19, 5.001, 10.248], [6.863, 6.361, 8.648], [0.826, 7.675, 10.841], [8.092, 10.269, 7.594], [0.619, 5.64, 5.653], [4.705, 7.977, 9.341], [3.835, 1.949, 5.027], [0.667, 4.243, 6.483], [4.625, 6.351, 7.372], [8.202, 0.136, 5.999], [4.425, 3.103, 7.269], [7.179, 9.641, 5.187], [0.771, 4.534, 8.082], [8.822, 2.155, 8.228], [4.677, 1.736, 8.107], [5.496, 4.356, 9.451], [8.435, 2.931, 6.861], [2.733, 9.775, 9.472], [8.542, 4.764, 12.493], [2.524, 9.405, 15.169], [3.543, 2.196, 11.087], [1.352, 7.004, 6.113], [7.817, 1.752, 5.876], [5.42, 7.312, 5.026], [9.778, 3.491, 6.161], [0.327, 8.937, 9.993], [3.579, 0.453, 5.67], [4.736, 6.017, 11.359], [2.006, 3.444, 6.051], [3.663, 8.733, 10.308], [9.753, 10.49, 5.519], [1.272, 7.04, 7.747], [2.476, 7.768, 11.025], [5.799, 8.831, 5.592], [4.625, 1.73, 12.181], [2.869, 7.014, 5.565], [2.031, 1.777, 11.582], [7.788, 0.97, 8.642], [6.238, 1.427, 8.431], [0.658, 9.84, 6.015], [8.132, 4.398, 9.886], [2.009, 0.063, 5.46], [0.568, 6.26, 10.109], [0.725, 9.852, 7.624], [8.064, 0.386, 10.114], [7.514, 10.574, 12.743], [3.978, 0.544, 7.248], [3.627, 3.347, 5.873], [0.609, 7.502, 13.747], [0.671, 1.025, 9.575], [5.976, 8.555, 7.185], [4.214, 4.76, 5.274], [7.401, 4.099, 7.384], [2.777, 8.402, 16.421], [10.578, 7.761, 12.249], [3.907, 1.792, 9.551], [8.811, 3.822, 11.265], [1.44, 5.804, 8.822], [8.334, 0.876, 11.647], [4.508, 9.159, 11.592], [1.149, 10.043, 9.146], [10.325, 3.24, 10.922], [4.566, 9.791, 5.109], [4.319, 6.324, 5.769], [7.903, 2.456, 11.625], [2.964, 5.482, 9.276], [7.493, 5.253, 22.498], [10.081, 3.5, 23.596], [4.83, 10.502, 23.589], [3.201, 5.317, 18.726], [10.083, 10.5, 23.594], [8.934, 1.754, 24.022], [6.084, 7.001, 22.013], [3.362, 7.002, 22.209], [2.247, 5.253, 22.5], [3.15, 8.721, 18.502], [7.068, 5.43, 16.329], [0.653, 3.468, 19.837], [10.08, 6.999, 23.596], [6.124, 5.256, 23.973], [9.756, 10.648, 18.27], [4.665, 8.742, 20.071], [0.874, 8.755, 23.962], [3.728, 9.186, 14.106], [7.081, 3.258, 18.383], [2.247, 8.753, 22.493], [7.168, 10.595, 18.349], [8.932, 5.253, 24.024], [1.998, 8.718, 20.329], [0.873, 5.248, 23.97], [2.003, 5.25, 20.426], [4.765, 5.039, 19.885], [8.572, 8.835, 18.589], [5.252, 6.184, 16.266], [3.861, 4.801, 16.852], [7.496, 8.748, 22.494], [2.017, 10.364, 18.346], [3.36, 3.505, 22.212], [7.213, 5.322, 20.3], [4.837, 5.912, 14.369], [10.026, 5.287, 19.857], [0.835, 3.495, 22.014], [5.914, 3.364, 19.976], [8.614, 6.999, 22.202], [2.182, 10.942, 15.498], [6.081, 3.511, 22.013], [7.497, 1.753, 22.494], [3.36, 10.504, 22.201], [0.758, 10.588, 19.863], [6.123, 1.754, 23.961], [8.556, 1.763, 18.833], [6.222, 9.822, 16.551], [8.934, 8.746, 24.022], [9.999, 8.684, 19.955], [8.609, 3.505, 22.208], [3.683, 8.757, 24.02], [4.787, 1.766, 19.61], [4.83, 3.504, 23.599], [9.54, 7.093, 17.675], [2.244, 1.753, 22.495], [7.104, 7.333, 18.274], [3.683, 1.751, 24.02], [1.907, 6.902, 18.412], [0.832, 10.504, 22.009], [6.124, 8.753, 23.965], [5.747, 10.484, 19.869], [5.892, 7.064, 19.854], [3.683, 5.256, 24.03], [4.832, 7.003, 23.598], [11.09, 6.971, 19.959], [6.083, 10.499, 22.006], [4.731, 10.005, 17.902], [7.235, 1.687, 20.427], [7.257, 8.809, 20.305], [0.839, 6.998, 22.016], [9.714, 3.289, 18.143], [0.874, 1.748, 23.968], [8.606, 10.5, 22.212], [5.783, 0.648, 15.263], [6.033, 8.034, 15.698], [3.435, 1.824, 17.286], [6.089, 4.149, 12.949], [1.204, 5.623, 16.184], [3.836, 7.219, 12.98], [8.263, 9.333, 16.425], [1.063, 8.942, 14.421], [9.919, 1.788, 20.245], [10.135, 10.898, 15.472], [4.511, 6.968, 18.199], [8.224, 7.245, 15.85], [9.958, 6.882, 14.666], [8.343, 5.145, 18.423], [1.917, 6.564, 13.774], [1.903, 1.78, 20.339], [5.344, 10.504, 13.167], [1.905, 3.797, 18.271]]}, "notes_on_the_results": {"known_limit": "Where our DFT code holds a lanthanide's 4f shell in the core, it uses pslibrary's PAW files with an added f projector. That projector was set by agreement with VASP, so a repeat in VASP isn't wholly independent. "}, "run_times": ["melt and quench of 2 cells with the learned potential PET-MAD, 64 runs (162 atoms): 2,044 to 5,319 s each on 4 vCPUs (AMD EPYC, Intel Xeon).", "r²SCAN relaxation in our DFT code, 128 runs (162 atoms): 120 to 1,355 s each on 16 vCPUs (AMD EPYC, Intel Xeon).", "HSE06 single point in our DFT code, 4 runs (162 atoms): 487 to 841 s each on 16 vCPUs (AMD EPYC)."]}